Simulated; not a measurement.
{"formula": "LiN3O4·2H2O", "space_group": "C2/c", "property": "electric field gradients and quadrupole couplings", "method": {"name": "r²SCAN+rVV10", "program": "dft", "known_error": "In our tests on 74 crystals, 83 quadrupole couplings of various elements lay typically 10% from the measured ones, and within 25% four times in five, though small ones can be far off."}, "notes": ["The gradients are for atoms at rest. Vzz is the tensor's principal value of largest size. A coupling is the size of eQVzz/h, for the isotope's tabulated quadrupole moment Q (Stone, IAEA, INDC(NDS)-0833, 2021). A site's number counts its element's sites in the structure's order.", "Our tests had no ²H, and no ¹⁴N in a molecule. Where water or a CH₃, NH₃ or NH₄ group turns, a measured coupling is an average, and can be far smaller.", "The remaining notes are on the crystal's structure and ground state.", "The gap in r²SCAN+rVV10 is typically 20 to 30% too narrow, by our tests."], "caution": "Some of these results are doubtful; see the notes after them.", "values": {"sites": {"Li": {"Vzz_1e21_V_per_m2": 0.078, "asymmetry": 0.05, "isotope": "7Li", "quadrupole_coupling_size_MHz": 0.076, "highest_NQR_line_MHz": 0.038}, "N1": {"Vzz_1e21_V_per_m2": 11.2, "asymmetry": 0.29, "Vzz_axis": "at 31° to its shortest bond (to N)", "isotope": "14N", "quadrupole_coupling_size_MHz": 5.55, "highest_NQR_line_MHz": 4.56}, "N2": {"Vzz_1e21_V_per_m2": 0.72, "asymmetry": 0.53, "Vzz_axis": "along b (towards a neighbouring O)", "isotope": "14N", "quadrupole_coupling_size_MHz": 0.357, "highest_NQR_line_MHz": 0.315}, "H1": {"Vzz_1e21_V_per_m2": 3.95, "asymmetry": 0.1, "isotope": "2H", "quadrupole_coupling_size_MHz": 0.273, "highest_NQR_line_MHz": 0.212}, "H2": {"Vzz_1e21_V_per_m2": 3.68, "asymmetry": 0.13, "isotope": "2H", "quadrupole_coupling_size_MHz": 0.254, "highest_NQR_line_MHz": 0.199}, "O1": {"Vzz_1e21_V_per_m2": -13.9, "asymmetry": 0.81, "isotope": "17O", "quadrupole_coupling_size_MHz": 8.63, "highest_NQR_line_MHz": 2.36}, "O2": {"Vzz_1e21_V_per_m2": -20.9, "asymmetry": 0.92, "isotope": "17O", "quadrupole_coupling_size_MHz": 12.9, "highest_NQR_line_MHz": 3.46}, "O3": {"Vzz_1e21_V_per_m2": 20.9, "asymmetry": 0.84, "isotope": "17O", "quadrupole_coupling_size_MHz": 12.9, "highest_NQR_line_MHz": 3.51}}}, "structure": {"cell": {"a": 12.435, "b": 7.613, "c": 6.027, "beta": 115.38}, "sites": [["Li", "4e", 0, 0.0711, 0.25], ["N", "4e", 0, 0.5329, 0.25], ["N", "8f", 0.0975, 0.44, 0.2683], ["H", "8f", 0.1163, 0.2119, 0.7306], ["H", "8f", 0.1815, 0.0505, 0.695], ["O", "8f", 0.1031, 0.0916, 0.6717], ["O", "8f", 0.106, 0.2808, 0.2553], ["O", "8f", 0.1805, 0.4578, 0.7941]], "relaxed_in": "r²SCAN+rVV10", "starting_structure": "a measured one from the Crystallography Open Database"}, "ground_state": {"method": "r²SCAN+rVV10", "program": "dft", "energy_above_hull_meV_per_atom": 154, "magnetic_order": "none"}, "notes_on_the_results": {"notes": ["By Löwdin's projections, N1's p orbital along the axis of Vzz holds 0.89 electrons, and the two across it 1.41 each on average; N2's p orbital along the axis of Vzz holds 0.98 electrons, and the two across it 1.11 each on average. These counts move charge from anions to cations, so they compare only between sites with like neighbours, and to about 0.03 electron. In our tests such counts followed large changes of a gradient, but not always those of about 10%.", "Where the asymmetry is near 1, Vzz's sign and axis say little.", "The remaining notes are on the crystal's structure and ground state.", "Its volume ends 7% smaller than in the measured structure from which it began. The calculation leaves out thermal and zero-point expansion."]}, "run_times": {"this_property": ["r²SCAN+rVV10 single point with electric field gradients (28 atoms, 150 k-points): 9 s on 16 vCPUs (Intel Xeon).", "r²SCAN+rVV10 single point (28 atoms, 150 k-points): 11 s on 16 vCPUs (AMD EPYC).", "Together these used 5.3 vCPU-minutes."]}}